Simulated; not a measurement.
{"material": "amorphous SiO₂/largely crystalline HfO₂ with an oxide layer of Sm", "family": "dipole layers between amorphous silica and largely crystalline hafnia", "design": {"dopant": "Sm", "codopant": null, "share": 50}, "added_cations_1e14_per_cm2": {"Sm": 7.26}, "method": "Learned potentials made this structure. NEP89 quenched the two films, and PET-MAD relaxed them, and then, with every mass set to 25 u, melted the middle of the stack at 5000 K, held it at 3200 K for 4.5 ps, cooled it to 1400 K in 9 ps and then to 100 K, and relaxed it. r²SCAN in our DFT code at 500 eV (PAW, Γ point, dipole correction) then relaxed it for up to 12 steps, towards 0.12 eV/Å. Atoms tagged 0 stayed where the potentials put them, and those tagged 2 moved as one body. The undoped stacks' and crystalline oxides' values were calculated beforehand in our DFT code, with the same PAW files. A threshold shift is the vacuum step of a blank, which is the same stack with a layer of HfO₂, less this stack's. The learned potential is poor for open 4f shells, so it melted Y in place of Sm, and only the DFT relaxation tells the two apart. There Sm is trivalent, with its 4f electrons held in the core, so their levels are left out of the gap.", "check_against_measurements": "This method missed its check: for six elements, differences between mean shifts were 0.32 V off, where 0.25 was allowed and predicting no change gives 0.44. That supports a large change's direction, and not its size. The other quantities are unchecked. No measured shift was compared for Sm.", "limits": "There is no silicon channel, gate metal or fixed charge, and the layer was put at the interface by hand. The potentials have no explicit long-range electrostatics. PET-MAD's energies favour large dipoles more than r²SCAN's do, so it probably exaggerates differences between layers. The slab's free faces can set its gap. The melt's height is fixed by an assumed volume for each oxide, which the added thickness mostly repeats.", "note": "This is one small glass. Its step scatters from glass to glass by 0.6 to 1.2 V, depending on the layer, so only the mean of many is a prediction. A state's shares are as our DFT code divides it among the atoms, and another division would give other shares.", "caution": "Some of these results are doubtful; see the notes after them.", "zero_of_the_shifts": "The blank only adds HfO₂ to HfO₂, which should shift nothing, yet its vacuum step lies 0.26 ± 0.05 V from that of the stack with no layer, for an unknown cause. So the zero of these shifts is unsure by about that much, and those from the blank were mostly more negative than the measured ones.", "threshold_shift_of_all_cells_V": {"mean": -0.612, "standard_error": 0.08, "cells": 127, "mean_from_the_stack_with_no_layer": -0.344}, "r2SCAN": {"vacuum_step_hafnia_less_silica_eV": -0.386, "slab_gap_eV": 3.843, "highest_filled_state_shares": {"O": 0.95, "Si": 0.0, "Hf": 0.04, "Sm": 0.01}, "lowest_empty_state_shares": {"O": 0.5, "Si": 0.05, "Hf": 0.04, "Sm": 0.4}, "threshold_shift_V": -0.88, "largest_force_left_eV_per_angstrom": 0.107, "dopants": {"Sm": {"effective_coordination_number": 5.41, "oxygen_bond_angstrom": 2.332, "share_of_its_oxygens_on_Si": 0.31, "share_of_its_oxygens_on_Hf": 0.66}}, "Si_O_Si_bridges": 44, "oxygens_on_one_Si": 8, "O_O_bonds": 0}, "structure_from_the_learned_potentials": {"cell_angstrom": [10.5, 10.5, 29.0], "elements": "O O Si O O O O O O Si Si O Si Si Si O O O Si O O O Si O O O Si Si O O Si O O O Si O Si O O Si O O O O O Si O Si O Si Si O O Si Si Si O O O O O Si O O O O Si Si O O O O Hf O O Hf Hf O O Hf O O O Hf O O O O O O O O O Hf O O O Hf Hf O O Hf O Hf O O Hf O Hf O Hf O O O Hf O Hf Hf O O O O O Hf Hf O Hf Hf Hf Hf O O O O O O Hf O O O O Hf O O O Sm O O O Sm Sm Sm O O O O Sm Sm O O O O Sm Sm", "tags": "01111011100000101111101111100001011011100010001001100011011011101101010121122121111122211211222211222111122221212111122222112112111111221122222211111111111111111111", "positions_angstrom": [[4.499, 5.243, 7.907], [1.886, 2.396, 9.611], [4.368, 3.218, 11.907], [8.343, 6.08, 10.968], [4.421, 8.808, 12.316], [5.368, 9.921, 7.737], [5.521, 5.747, 15.226], [9.296, 0.349, 10.163], [0.162, 6.51, 9.602], [0.792, 3.009, 8.558], [7.914, 2.068, 6.283], [8.447, 5.785, 8.416], [2.76, 0.124, 5.543], [0.438, 2.083, 5.773], [9.036, 6.649, 9.624], [2.792, 8.955, 5.129], [2.756, 5.624, 15.264], [8.798, 8.271, 9.507], [1.421, 6.506, 10.623], [7.394, 4.828, 13.203], [0.75, 9.404, 9.464], [0.823, 3.657, 5.388], [4.831, 7.276, 11.958], [6.105, 1.084, 9.715], [10.094, 8.722, 11.747], [8.014, 2.303, 11.168], [1.758, 1.782, 11.126], [3.788, 9.513, 7.93], [1.086, 4.467, 7.839], [6.609, 2.054, 5.278], [2.963, 7.455, 5.96], [4.826, 6.68, 10.401], [4.731, 3.863, 5.653], [5.556, 2.103, 11.987], [4.15, 5.395, 9.599], [4.02, 1.155, 5.124], [4.123, 6.374, 14.672], [2.541, 5.549, 9.941], [6.456, 7.271, 12.451], [8.201, 5.135, 6.959], [9.337, 1.757, 5.53], [6.716, 5.608, 6.39], [0.226, 2.022, 11.63], [8.079, 3.522, 6.987], [2.84, 0.066, 7.162], [6.01, 0.874, 8.152], [4.57, 4.087, 10.525], [5.057, 2.26, 5.81], [9.622, 5.495, 6.189], [9.46, 1.917, 10.586], [6.724, 1.27, 11.197], [3.342, 8.028, 7.437], [1.396, 0.926, 5.082], [5.08, 5.308, 6.378], [2.132, 9.412, 10.316], [10.361, 7.475, 12.802], [7.493, 1.018, 7.474], [2.052, 0.176, 11.352], [4.444, 3.75, 13.43], [1.676, 6.366, 5.977], [4.026, 6.303, 12.983], [7.733, 6.181, 12.473], [9.874, 2.936, 9.375], [4.261, 6.503, 5.58], [3.474, 9.648, 9.491], [0.678, 6.236, 12.062], [0.707, 5.04, 6.326], [9.804, 9.324, 10.233], [0.707, 1.94, 7.355], [2.86, 2.568, 11.986], [5.08, 1.998, 7.423], [7.063, 10.406, 11.913], [9.091, 4.764, 22.378], [5.655, 10.324, 20.227], [7.222, 0.11, 18.034], [3.839, 2.177, 23.484], [7.339, 2.178, 23.486], [7.69, 2.902, 18.695], [5.588, 6.126, 23.859], [2.209, 8.834, 18.426], [2.132, 10.204, 20.29], [0.282, 7.76, 18.121], [5.613, 7.517, 19.95], [9.235, 9.059, 18.512], [0.335, 8.9, 22.102], [9.092, 3.321, 23.908], [3.839, 8.899, 22.1], [6.986, 8.942, 15.55], [7.311, 3.824, 16.374], [3.843, 6.178, 21.9], [9.383, 5.492, 16.237], [2.094, 7.441, 19.935], [7.333, 8.898, 22.101], [9.084, 10.012, 22.386], [7.337, 6.179, 21.9], [9.085, 0.878, 23.858], [2.017, 4.948, 20.27], [0.288, 6.371, 19.78], [5.587, 10.016, 22.389], [7.344, 3.649, 22.092], [2.088, 3.319, 23.902], [0.511, 1.162, 19.853], [5.637, 4.986, 20.271], [7.803, 0.246, 16.105], [9.066, 5.15, 20.172], [0.34, 6.18, 21.899], [5.592, 4.766, 22.377], [5.588, 0.881, 23.865], [0.336, 7.423, 23.489], [9.267, 1.918, 16.251], [3.838, 7.424, 23.488], [3.75, 10.24, 18.208], [9.083, 8.567, 23.913], [3.825, 4.646, 18.314], [9.119, 3.629, 17.317], [6.726, 5.579, 18.035], [7.359, 6.41, 19.783], [0.338, 2.176, 23.482], [2.087, 6.124, 23.855], [3.842, 3.648, 22.09], [2.087, 0.877, 23.856], [0.335, 0.929, 21.899], [4.834, 3.002, 16.24], [7.17, 1.256, 19.725], [7.334, 7.423, 23.49], [0.656, 5.235, 18.04], [1.965, 3.796, 18.487], [2.087, 10.011, 22.384], [3.872, 0.906, 19.807], [3.934, 6.24, 19.726], [3.794, 7.548, 18.092], [5.329, 2.203, 19.24], [9.454, 9.706, 16.466], [9.145, 7.719, 20.067], [3.845, 0.929, 21.901], [2.087, 8.567, 23.911], [5.76, 3.78, 17.903], [9.048, 0.136, 20.047], [7.335, 0.929, 21.902], [0.34, 3.649, 22.088], [5.584, 8.57, 23.918], [2.091, 4.763, 22.377], [9.088, 6.126, 23.857], [5.59, 3.323, 23.903], [7.628, 7.886, 18.043], [6.385, 3.337, 14.47], [2.317, 2.198, 19.696], [10.426, 2.717, 18.794], [2.182, 7.924, 10.954], [5.568, 8.869, 18.286], [0.725, 0.723, 16.331], [6.158, 9.468, 13.568], [4.183, 7.999, 14.939], [6.746, 1.03, 14.609], [2.277, 0.858, 14.758], [1.826, 8.913, 16.366], [2.548, 9.216, 14.292], [0.834, 6.663, 16.162], [8.891, 6.994, 13.349], [1.668, 2.815, 16.728], [0.733, 7.911, 14.082], [0.584, 10.368, 18.362], [3.051, 3.038, 15.075], [7.404, 6.488, 16.129]]}, "structure_after_r2SCAN": {"cell_angstrom": [10.5, 10.5, 29.0], "elements": "O O Si O O O O O O Si Si O Si Si Si O O O Si O O O Si O O O Si Si O O Si O O O Si O Si O O Si O O O O O Si O Si O Si Si O O Si Si Si O O O O O Si O O O O Si Si O O O O Hf O O Hf Hf O O Hf O O O Hf O O O O O O O O O Hf O O O Hf Hf O O Hf O Hf O O Hf O Hf O Hf O O O Hf O Hf Hf O O O O O Hf Hf O Hf Hf Hf Hf O O O O O O Hf O O O O Hf O O O Sm O O O Sm Sm Sm O O O O Sm Sm O O O O Sm Sm", "tags": "01111011100000101111101111100001011011100010001001100011011011101101010121122121111122211211222211222111122221212111122222112112111111221122222211111111111111111111", "positions_angstrom": [[4.499, 5.243, 7.907], [1.891, 2.392, 9.596], [4.462, 3.278, 11.776], [8.463, 6.365, 10.853], [4.484, 8.977, 12.065], [5.368, 9.921, 7.737], [5.724, 5.96, 14.95], [9.332, 0.479, 10.023], [0.241, 6.636, 9.446], [0.792, 3.009, 8.558], [7.914, 2.068, 6.283], [8.447, 5.785, 8.416], [2.76, 0.124, 5.543], [0.438, 2.083, 5.773], [9.116, 6.796, 9.461], [2.792, 8.955, 5.129], [2.991, 5.87, 15.092], [8.898, 8.409, 9.23], [1.432, 6.59, 10.547], [7.63, 4.995, 12.984], [0.826, 9.567, 9.358], [0.823, 3.657, 5.388], [4.89, 7.441, 11.761], [6.119, 1.146, 9.691], [10.088, 8.854, 11.551], [8.039, 2.369, 11.174], [1.796, 1.852, 11.138], [3.788, 9.513, 7.93], [1.086, 4.467, 7.839], [6.609, 2.054, 5.278], [2.963, 7.455, 5.96], [4.858, 6.766, 10.245], [4.731, 3.863, 5.653], [5.557, 2.07, 11.927], [4.165, 5.443, 9.548], [4.02, 1.155, 5.124], [4.328, 6.609, 14.475], [2.566, 5.6, 9.948], [6.496, 7.398, 12.266], [8.201, 5.135, 6.959], [9.337, 1.757, 5.53], [6.716, 5.608, 6.39], [0.253, 2.073, 11.63], [8.079, 3.522, 6.987], [2.84, 0.066, 7.162], [6.01, 0.874, 8.152], [4.64, 4.11, 10.382], [5.057, 2.26, 5.81], [9.622, 5.495, 6.189], [9.484, 2.0, 10.576], [6.776, 1.297, 11.151], [3.342, 8.028, 7.437], [1.396, 0.926, 5.082], [5.08, 5.308, 6.378], [2.154, 9.508, 10.278], [10.369, 7.662, 12.654], [7.493, 1.018, 7.474], [2.089, 0.237, 11.369], [4.671, 3.993, 13.178], [1.676, 6.366, 5.977], [4.069, 6.52, 12.809], [7.813, 6.398, 12.324], [9.891, 3.036, 9.385], [4.261, 6.503, 5.58], [3.514, 9.718, 9.484], [0.618, 6.353, 11.95], [0.707, 5.04, 6.326], [9.841, 9.457, 10.043], [0.707, 1.94, 7.355], [2.925, 2.686, 11.922], [5.08, 1.998, 7.423], [7.194, 10.42, 11.772], [9.373, 5.066, 22.143], [5.929, 10.608, 19.992], [7.615, 0.322, 17.877], [4.122, 2.479, 23.248], [7.622, 2.48, 23.25], [7.936, 3.164, 18.481], [5.871, 6.428, 23.623], [2.456, 9.103, 18.213], [2.407, 10.472, 20.044], [0.554, 8.05, 17.943], [5.854, 7.792, 19.634], [9.481, 9.321, 18.36], [0.618, 9.203, 21.867], [9.374, 3.624, 23.672], [4.121, 9.202, 21.864], [7.03, 9.184, 15.624], [7.565, 4.125, 16.176], [4.126, 6.48, 21.664], [9.69, 5.617, 15.996], [2.38, 7.735, 19.736], [7.616, 9.201, 21.865], [9.366, 10.315, 22.15], [7.62, 6.482, 21.664], [9.367, 1.18, 23.622], [2.294, 5.227, 20.04], [0.558, 6.664, 19.572], [5.869, 10.318, 22.153], [7.626, 3.952, 21.856], [2.371, 3.622, 23.666], [0.784, 1.423, 19.628], [5.908, 5.26, 20.039], [8.091, 0.473, 15.936], [9.334, 5.453, 19.921], [0.622, 6.483, 21.663], [5.874, 5.068, 22.141], [5.87, 1.183, 23.629], [0.618, 7.725, 23.253], [9.452, 2.132, 16.044], [4.12, 7.726, 23.253], [3.984, 10.51, 17.936], [9.366, 8.87, 23.677], [4.077, 4.888, 18.081], [9.396, 3.836, 17.121], [6.881, 5.864, 17.809], [7.607, 6.686, 19.544], [0.62, 2.479, 23.247], [2.369, 6.426, 23.619], [4.124, 3.95, 21.854], [2.37, 1.18, 23.62], [0.618, 1.231, 21.663], [5.098, 3.184, 16.05], [7.432, 1.507, 19.526], [7.616, 7.726, 23.254], [0.91, 5.512, 17.866], [2.217, 4.07, 18.292], [2.369, 10.314, 22.148], [4.156, 1.142, 19.562], [4.198, 6.515, 19.476], [3.951, 7.751, 17.794], [5.594, 2.444, 18.991], [9.674, 9.862, 16.171], [9.435, 8.046, 19.911], [4.128, 1.231, 21.666], [2.37, 8.869, 23.676], [6.012, 4.028, 17.7], [9.331, 0.417, 19.872], [7.617, 1.232, 21.666], [0.622, 3.952, 21.852], [5.867, 8.873, 23.682], [2.374, 5.066, 22.141], [9.37, 6.428, 23.621], [5.872, 3.626, 23.668], [7.997, 8.044, 17.851], [6.653, 3.455, 14.262], [2.594, 2.444, 19.426], [10.663, 2.985, 18.614], [2.173, 8.015, 10.897], [5.82, 9.068, 17.794], [0.978, 0.919, 16.052], [6.243, 9.581, 13.546], [4.424, 8.243, 14.709], [7.018, 1.146, 14.396], [2.549, 1.107, 14.437], [2.059, 9.204, 16.098], [2.709, 9.444, 13.876], [1.1, 6.929, 15.967], [8.89, 7.271, 13.259], [1.815, 3.105, 16.529], [0.805, 8.152, 13.849], [0.798, 10.614, 18.143], [3.253, 3.326, 14.872], [7.699, 6.653, 15.874]]}, "notes_on_the_results": {"known_limit": "Where our DFT code holds a lanthanide's 4f shell in the core, it uses pslibrary's PAW files with an added f projector. That projector was set by agreement with VASP, so a repeat in VASP isn't wholly independent. "}, "run_times": ["melt and quench of 2 cells with the learned potential PET-MAD, 64 runs (164 atoms): 2,172 to 5,386 s each on 4 vCPUs (AMD EPYC, Intel Xeon).", "r²SCAN relaxation in our DFT code, 128 runs (164 atoms): 154 to 1,190 s each on 16 vCPUs (AMD EPYC, Intel Xeon).", "HSE06 single point in our DFT code, 4 runs (164 atoms): 457 to 624 s each on 16 vCPUs (AMD EPYC)."]}